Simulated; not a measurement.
{"property": "core-level binding energies and their shifts (XPS)", "surface": "bare Rh(111)", "species": "NF3 (nitrogen trifluoride), adsorbed whole. Its N is bonded to 1 Rh of the surface.", "structure_from": "r²SCAN+rVV10 in our DFT code relaxed it, after a search with a learned potential. It's the lowest structure found in which the adsorbate stays whole, but the search also met a lower product of a reaction. In that functional it lies at -0.61 eV from the clean slab and the free adsorbate.", "series": ["Core levels after adsorption of fluorinating gases on bare Rh(111), changing the gas", "Core levels after adsorption of the compounds MF3 on bare Rh(111), changing the central atom M", "Core levels after adsorption of NF3 on the close-packed faces of bare metals, changing the metal"], "slab": "The slab was cut from the bulk crystal, with 4 atomic layers. The lowest 2 are held at the bulk's places. Here its cell has 64 Rh, N and 3 F in all, on 0.99 nm², which makes 1.01 of the added species per nm².", "definition": "A binding energy is the energy that takes one electron out of that atom's core shell, with the other electrons relaxed and the nuclei held, as in the main line of an X-ray photoelectron spectrum (XPS). It counts from the Fermi level. For a shift from a gas, the clean face's work function is added. A shift is this line less the other, so that a positive one is a higher binding energy. Its initial-state part is the change in the depth of the shell's Kohn–Sham level without a hole, and its final-state part is the rest, which is negative where the hole is better screened. Satellites, multiplets and vibrations are left out.", "method": "Plane-wave PAW DFT in VASP 6.6.1, in r²SCAN, RPBE and PBEsol, all on that one structure, with a cutoff of 450 eV, real-space projectors, Gaussian smearing of 0.15 eV, a Γ-centred 3×3 mesh, and the Coulomb kernel cut off across the vacuum. The PAW files are Rh, N_GW and F. Each energy is the difference of two self-consistent total energies, with and without the hole (ΔSCF). The hole is spherical and has no spin, and the rest of the core is frozen. The runs have no spin. The electron goes to the Fermi level. Our own classical correction, for a charge and its mirror image with the calculated dipole, takes out the repulsion of the hole's periodic images. Charges are Bader's, from critic2, and count the hole's own. They're only a rough guide to a shift, since a hole makes its atom's basin swell, and the border between two atoms of one element moves easily. So a species' gain of Bader electrons overstates what the hole draws from the slab, most of all where its atom is bonded to the surface. A bond here is a distance within about 0.4 Å of the sum of two covalent radii.", "scale": "The calculation gives only differences, so each functional is made to match one measured line of each element, which no shift depends on: N 1s at 405.52 eV in NH3 gas (as given by Jana and Herbert, 2023); F 1s at 694.31 eV in HF gas (as given by Beach, 1985); Rh 3d5/2 at 307.2 eV from the Fermi level in rhodium (as given by the X-Ray Data Booklet).", "known_errors": "Our lab check was on faces of metals, clean and with atoms or small molecules. r²SCAN missed 19 measured shifts of the substrate's own top atoms by 0.07 eV on average, or 20% of their mean size (RPBE by 0.06 eV and PBEsol by 0.06 eV), and by 0.1 at most, and had the right sign in 15 of the 15 of 0.2 eV or more. It missed 34 binding energies by 0.20 eV on average, or 0.05% (RPBE by 0.26 eV and PBEsol by 0.27 eV), and by 0.7 at most. In a change of those from one species or surface to another it missed by 0.29 eV, or 23% of the changes' mean size. That met our own marks. It had no case like this one, with such a species on this sort of substrate, so these values' errors may be larger. On the molecules by which we chose the PAW files, r²SCAN's shifts differed on average from those of all-electron PySCF, whose whole core relaxes, by 0.04 eV for N (1%; 8 molecules; 0.02 eV in the final-state part alone) and 0.03 eV for F (3%; 8 molecules; 0.01 eV in the final-state part alone). No all-electron calculation has tested the frozen core of Rh. In tests on Al, Cu or Ru, a line moved by 0.02 eV on average and 0.07 at most with the holes twice as far apart, at the same coverage (6 holes, in PBEsol); by 0.01 eV on average and 0.02 at most with a finer k-mesh (6 holes, in PBEsol); by 0.04 eV on average and 0.14 at most with a cutoff of 600 eV and exact projectors (6 holes, in r²SCAN). At the top of a tall species the holes' distance moved one by 0.11 eV. No thicker slab of a metal was tested. No shift of a surface species from a free molecule was checked against measurements, and such a one also has the error of the face's vacuum level. The lines are for this coverage, and include the field of the species in the other cells. In three PBEsol tests outside metals, a quarter of the coverage moved a line by 0.14 to 0.37 eV, or 14 to 27% of the species' change to the vacuum level. A line also depends on its structure: bonds 0.02 Å shorter moved one molecule's Hf 4f by 0.22 eV.", "substrate": {"about": "Its own lines are of a hole in a supercell of 64 atoms of the bulk crystal, at the slab's calculated lattice. The scales' crystals have lattices of their own, so even a pure metal's line can differ a little from the one that sets its scale.", "binding_energy_eV": {"Rh 3d5/2": {"r²SCAN": 307.22, "RPBE": 307.22, "PBEsol": 307.22}}, "clean_face's_work_function_eV": {"r²SCAN": 5.14, "RPBE": 4.97, "PBEsol": 5.29}, "work_function_with_the_species_in_r²SCAN_eV": 5.07}, "lines": [{"line": "N 1s", "atom": "N1", "which_is": "N in NF3, bonded to 3 F, and to Rh of the surface", "atoms_like_it_with_itself": 1, "bond_lengths_ang": {"F": [1.41, 1.41, 1.41], "surface Rh": [1.98]}, "height_over_the_clean_face's_outermost_heavy_atom_ang": 2.2, "binding_energy_eV": {"r²SCAN": 404.71, "RPBE": 404.4, "PBEsol": 404.57}, "shifts": [{"from": "free NF3's N bonded to 3 F", "eV": {"r²SCAN": -4.36, "RPBE": -4.52, "PBEsol": -4.27}, "initial-state_part_in_r²SCAN_eV": 1.22, "final-state_part_in_r²SCAN_eV": -5.58}], "in_r²SCAN": {"bader_charge_without_and_with_the_hole_e": [0.72, 0.3], "species'_gain_of_bader_electrons_with_the_hole": 1.06, "correction_for_the_hole's_images_already_included_eV": 0.0}}, {"line": "F 1s", "atom": "F2", "which_is": "F in NF3, bonded to N", "atoms_like_it_with_itself": 3, "bond_lengths_ang": {"N": [1.41]}, "height_over_the_clean_face's_outermost_heavy_atom_ang": 2.8, "binding_energy_eV": {"r²SCAN": 685.54, "RPBE": 685.43, "PBEsol": 685.48}, "shifts": [{"from": "free NF3's F bonded to N", "eV": {"r²SCAN": -4.12, "RPBE": -4.19, "PBEsol": -4.0}, "initial-state_part_in_r²SCAN_eV": 0.32, "final-state_part_in_r²SCAN_eV": -4.44}], "in_r²SCAN": {"bader_charge_without_and_with_the_hole_e": [-0.29, 0.11], "species'_gain_of_bader_electrons_with_the_hole": 0.79, "correction_for_the_hole's_images_already_included_eV": -0.01}}, {"line": "Rh 3d5/2", "atom": "Rh3", "which_is": "surface Rh bonded to 9 Rh, and to N of the species", "atoms_like_it_with_itself": 1, "bond_lengths_ang": {"Rh": "2.70 to 2.78", "species N": [1.98]}, "height_over_the_clean_face's_outermost_heavy_atom_ang": 0.2, "binding_energy_eV": {"r²SCAN": 307.29, "RPBE": 307.25, "PBEsol": 307.25}, "shifts": [{"from": "the substrate's own line", "eV": {"r²SCAN": 0.07, "RPBE": 0.03, "PBEsol": 0.03}, "initial-state_part_in_r²SCAN_eV": -0.1, "final-state_part_in_r²SCAN_eV": 0.17}], "in_r²SCAN": {"bader_charge_without_and_with_the_hole_e": [0.09, -0.03], "correction_for_the_hole's_images_already_included_eV": 0.0}}], "agreement_of_the_functionals": {"shifts_whose_sign_they_agree_on": 2, "shifts_whose_sign_they_disagree_on": 0, "other_shifts_within_0.1_eV_of_zero_in_one_or_more": 1, "their_mean_span": "0.16 eV, or 6% of the shifts' mean size"}, "clean_face's_top_atoms'_binding_energies_in_r²SCAN_eV": ["Rh bonded to 9 Rh, 0.0 Å deep: 306.79", "Rh bonded to 12 Rh, 2.2 Å deep: 307.41"], "structure": {"about": "In Å, with z along the outward normal. The atoms with lines are numbered, and the rest of the species and the slab's nearest atoms follow.", "cell_ang": [[10.714, 0.0, 0.0], [-5.357, 9.279, 0.0], [0.0, 0.0, 20.0]], "atoms": ["N1 0.00 0.00 0.00", "F2 0.62 1.08 0.65", "Rh3 0.01 -0.01 -1.98", "F 0.62 -1.08 0.66", "F -1.25 0.00 0.65", "Rh -1.34 -2.34 -2.18", "Rh 1.35 2.33 -2.18", "Rh -2.69 -0.01 -2.17", "Rh -1.34 2.34 -2.18", "Rh 1.36 -2.34 -2.18", "Rh 2.71 -0.01 -2.18", "Rh -1.32 0.76 -4.30", "Rh 0.01 -1.54 -4.30", "Rh 1.34 0.76 -4.30"]}, "run_times": ["the ground state of a slab in VASP, in PBEsol and then RPBE and then r²SCAN (68 atoms): 1,498 s on 16 vCPUs (AMD EPYC).", "a core hole of a slab in VASP, in PBEsol and then RPBE and then r²SCAN, 3 runs (68 atoms): 2,512 to 2,870 s each on 16 vCPUs (AMD EPYC)."]}